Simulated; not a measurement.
{"formula": "BiNiNpO6", "space_group": "P-31c", "property": "relaxed structure and formation energy", "method": {"name": "r²SCAN+U (U = 2.4 eV on Ni and 1 eV on Np)", "program": "dft", "known_error": "On 18 oxides and halides of Np and Pu in our tests, each left out of the fit of its elements' energies, it missed measured formation enthalpies by 0.04 eV per atom on average, but, partly against estimated enthalpies, it put some halides 0.05 to 0.27 too low."}, "notes": ["A learned potential took the relaxation's first steps, and DFT finished it. No distortion of lower symmetry was looked for, except any that an order of spins or orbitals brings, so the crystal may be unstable against one.", "The values with spin–orbit coupling rest on a further run, with no atom moved and the spins started along c. All the others leave it out. Without spin–orbit coupling, the formation energy of a compound of Pb or Bi is probably too low.", "The hull is built from a list of measured and predicted phases of these elements, in the same method. Most of those were relaxed by a learned potential and then loosely by DFT, which in a few left the potential's cell as it was.", "The energies of the metals with a U, and of O₂, F₂ and Cl₂, each have a shift that is fitted to measured formation enthalpies.", "The formation energy is relative to rhombohedral Bi, Ni's fitted energy, Np's fitted energy and O₂'s fitted energy.", "Our list of phases has no other structure of this formula, so none was compared.", "Neptunium has no stable isotope, so this crystal is radioactive.", "Its two gaps alone don't show whether spin–orbit coupling has inverted the bands.", "The formation energy isn't corrected for spin–orbit coupling.", "In our tests on oxides of divalent Mn or Ni, the gap in r²SCAN with a U was mostly too narrow, by up to 1.8 eV.", "With spin–orbit coupling a gap in r²SCAN+U is usually too narrow, unless the bands are inverted, so it needn't be nearer the real one than the gap without.", "r²SCAN+U can choose the wrong magnetic order, or give one to a crystal that really has none."], "caution": "Some of these results are doubtful; see the notes after them.", "structure": {"cell": {"a": 5.301, "c": 10.117}, "sites": [["Bi", "2b", 0, 0, 0], ["Ni", "2c", "1/3", "2/3", 0.25], ["Np", "2d", "2/3", "1/3", 0.25], ["O", "12i", 0.0072, 0.3599, 0.6394]], "relaxed_in": "r²SCAN+U (U = 2.4 eV on Ni and 1 eV on Np)", "before_relaxation": {"source": "a calculated one from the Alexandria database", "space_group": "P-31c", "cell": {"a": 5.362, "c": 10.154}, "sites": [["Bi", "2b", 0, 0, 0], ["Ni", "2c", "1/3", "2/3", 0.25], ["Np", "2d", "2/3", "1/3", 0.25], ["O", "12i", 0.0088, 0.3607, 0.6393]]}}, "values": {"formation_energy_eV_per_atom": -1.885, "energy_above_hull_meV_per_atom": 86, "band_gap_eV": 0.7, "gap_is_direct": false, "least_direct_gap_eV": 0.73, "density_g_per_cm3": 8.1, "volume_Å3_per_atom": 13.68, "magnetic_order": "antiferromagnetic", "kind_of_order_is_decided_in_this_method": false, "net_moment_μB_per_formula_unit": 0.0, "band_gap_with_spin_orbit_eV": 0.42, "dimensions_of_bonding": 3, "is_polar": false, "nearest_neighbours_Å": {"Np–O": 2.02, "Ni–O": 2.07, "Bi–O": 2.36}, "neighbours": {"Bi": "6 O at 2.36 Å [BiO₆ octahedron]", "Ni": "6 O at 2.07 Å [NiO₆ octahedron, angles 82 to 93°]", "Np": "6 O at 2.02 Å [NpO₆ octahedron, angles 84 to 92°]", "O": "1 Np at 2.02 Å, 1 Ni at 2.07 Å and 1 Bi at 2.36 Å"}, "shortest_distances_of_other_pairs_Å": {"Ni–Np": 3.06, "Bi–Ni": 3.97, "Bi–Np": 3.97}, "lowest_mixture_of_other_formulas": [{"formula": "Bi2NpO6", "space_group": "Pca2_1", "share_of_atoms": 0.5, "formation_energy_eV_per_atom": -2.111, "structure_is_by_analogy": true}, {"formula": "NiNpO4", "space_group": "P2_1/c", "share_of_atoms": 0.333, "formation_energy_eV_per_atom": -2.33, "structure_is_from": "Alexandria"}, {"formula": "Ni7O8", "space_group": "Fm-3m", "share_of_atoms": 0.119, "formation_energy_eV_per_atom": -1.166, "structure_is_from": "our own calculations"}, {"formula": "O2", "share_of_atoms": 0.048}], "energy_above_that_mixture_meV_per_atom": 86}, "notes_on_the_results": {"notes": ["The lowest orders that were compared lie within 1 meV per magnetic atom of each other, so in this method the crystal would order only below about 10 K, if at all, unless other pairs of spins couple more strongly.", "Through its 6 O, Bi shares corners with 6 Ni and 6 Np. Through its 6 O, Ni shares edges with 3 Np, and corners with 6 Bi. Through its 6 O, Np shares edges with 3 Ni, and corners with 6 Bi.", "The magnetic order is undecided, since the lowest states are too close to rank with confidence.", "The gap depends on the order: in r²SCAN+U and on the same k-points, another state, with a net moment of 2.0 μB per formula unit, has a gap that is 0.18 eV narrower.", "Occupations of the d and f shells' natural orbitals, out of 1 for each spin, with U = 2.4 eV on Ni and 1 eV on Np: Ni, majority 0.99 × 5 and minority 0.99 × 3, 0.16 × 2; Np, majority 0.39 × 3, 0.22 × 2, 0.20, 0.01 and minority 0.40 × 3, 0.20, 0.19 × 2, 0.01.", "The band gap is indirect, from a point near k = (0.66, −0.33, 0.02) to A. The least direct gap lies at a point near k = (0.66, −0.33, 0.02). Here k is in the reciprocal axes of the conventional cell."]}, "run_times": {"relaxation_and_ground_state": ["The learned potential PET-OMat, first guess at the structure, which DFT may not use (18 atoms): 7 s on 4 vCPUs (Intel Xeon).", "r²SCAN+U single point, 9 runs (18 atoms): from 24 s to 86 s (both of those: 48 k-points, spin-polarised) on 4 vCPUs, summing to 6.6 min.", "r²SCAN+U single point, 8 runs (spin-polarised): from 22 s (18 atoms, 196 k-points) to 1.7 min (36 atoms, 48 k-points, light settings) on 16 vCPUs, summing to 6.9 min.", "r²SCAN+U search for the lowest filling of the orbitals (18 atoms, 12 k-points, spin-polarised, light settings): 20 s on 4 vCPUs (Intel Xeon).", "r²SCAN+U relaxation (18 atoms, 75 k-points, spin-polarised, 5 steps): 55 s on 16 vCPUs (Intel Xeon).", "r²SCAN+U single point with band energies, 3 runs (18 atoms, 196 k-points, spin-polarised): from 38 s (bands at 73 k-points) to 51 s (bands at 24 k-points) on 16 vCPUs, summing to 2.3 min.", "r²SCAN+U single point with band energies (18 atoms, 75 k-points, bands at 11 k-points, spin-polarised): 2.2 min on 4 vCPUs (Intel Xeon).", "r²SCAN+U+SOC single point with band energies, 2 runs (18 atoms, 75 k-points): 2.8 min (bands at 11 k-points) and 10 min (with a search for the band edges over many further k-points) on 16 vCPUs (Intel Xeon).", "Together these used 6.9 vCPU-hours."]}}